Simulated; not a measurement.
{"formula": "InAlSb2", "space_group": "R3m", "property": "point defect", "of": {"defect": "Mg on Al's site"}, "method": {"name": "HSE06 supercell at one k-point, with the atoms held where r²SCAN+rVV10 left them after a search in PBEsol, and corrected for its size", "program": "VASP 6.6.1, with our DFT code for the band gap and the permittivities, and pydefect 0.10.1 for the correction", "known_error": "Only two deep acceptors' levels were checked, which were 0.06 and 0.13 eV deeper than measured."}, "notes": ["Charges from +1 to −1 were calculated, in a supercell of 48 atoms whose images lie 11.9 Å apart. There, at one mean-value k-point, away from Γ, VASP relaxed eight defect structures with PBEsol, and then, with r²SCAN+rVV10, the best at each charge that the defect held. A relaxation stops, often at its first step in the second functional, once it is predicted to gain under 4 meV more in the first or 8 meV in the second, and that gain is counted. One that runs out of steps may have up to 50 meV left. The size correction (after Kumagai and Oba) uses a static permittivity of 13.6 to 13.7 by axis.", "Only the nearest neighbours are listed, so longer bonds may be left out.", "A shallow level's depth isn't the hybrid's own, since the model takes its mass and permittivity from the study in r²SCAN.", "The remaining notes are on the crystal's structure and ground state.", "Without spin–orbit coupling, a narrow gap in r²SCAN+rVV10 of a compound of Sb, Te, Hg or Tl can be too wide as well as too narrow.", "With spin–orbit coupling a gap in r²SCAN+rVV10 is usually too narrow, so it needn't be nearer the real one than the gap without."], "caution": "Some of these results are doubtful; see the notes after them.", "structure": {"cell": {"a": 4.48, "c": 21.959}, "sites": [["In", "3a", 0, 0, 0], ["Al", "3a", 0, 0, 0.4989], ["Sb", "3a", 0, 0, 0.1285], ["Sb", "3a", 0, 0, 0.6199]], "relaxed_in": "r²SCAN+rVV10", "starting_structure": "a calculated one from the Alexandria database"}, "values": {"host_band_gap_eV": 1.16, "stable_charges": [0, -1], "transition_levels": [{"charges": "0/-1", "above_valence_band_eV": 0.03, "below_conduction_band_eV": 1.13, "kind": "shallow acceptor"}]}, "ground_state": {"method": "r²SCAN+rVV10", "program": "our DFT code", "energy_above_hull_meV_per_atom": 15, "magnetic_order": "none"}, "notes_on_the_results": {"notes": ["VASP then ran HSE06 on two of the defect's structures and on the perfect cell, with the atoms held. Those are the states that were stable in r²SCAN or might become so, and the hybrid hasn't tested any other charge. The valence-band top is the perfect cell's highest level, moved by r²SCAN's step from its k-point to the true top, and the gap of 1.2 eV is HSE06's by our DFT code. These values leave out spin–orbit coupling, which narrows the ground state's gap by 0.22 eV.", "As the Fermi level rises through the gap, the defect's charge goes from 0 to −1. (0/−1) is shallow: no deeper state of its hole was found, and a hydrogen-like model with a calculated band mass of 0.38 free-electron masses binds it by roughly 0.027 eV. No positive state was found to be stable in the gap.", "Counting from the valence-band top, the study from r²SCAN+rVV10's energies, in the same gap, has (0/−1) shallow, about 0.027 eV from the valence-band top by a hydrogen-like model.", "At a charge of −1, it has 4 Sb at 2.76 to 2.79 Å, where Al had 4 Sb at 2.66 to 2.71 Å.", "In HSE06 some of the charge is in a band at a charge of 0, so that state is left out.", "These further numbers aren't settled. A state at a charge of 0 isn't counted, since some of the charge is in a band. If it is counted, then by HSE06's own states, at 0 and −1, (0/−1) lies 0.07 eV above the valence-band top. The energy of so spread a hole depends on the cell. At its one k-point, the perfect crystal's highest filled level lies 0.19 eV below the valence-band top, and the hole gains up to 0.09 eV by exchange with itself.", "The remaining notes are on the crystal's structure and ground state.", "The crystal lies 15 meV per atom above another structure of this formula, one from Alexandria in space group I-42d."]}, "run_times": {"this_property": ["Our DFT code, r²SCAN single point, 2 runs (4 atoms): 4 s (108 k-points) and 7 s (338 k-points) on 4 vCPUs (AMD EPYC).", "Our DFT code, r²SCAN single point with band energies, 3 runs (4 atoms, 196 k-points): from 6 s (bands at 3 k-points) to 10 s (bands at 98 k-points) on 4 vCPUs (AMD EPYC), summing to 25 s.", "Our DFT code, HSE06 single point (4 atoms, 108 k-points): 15 s on 16 vCPUs (AMD EPYC).", "Our DFT code, r²SCAN DFPT Γ-point phonons, permittivity and Born charges with their ground state (4 atoms, 196 k-points, 9×9×9 k-mesh for the density and further k-points of its own for the field's response): 57 s on 16 vCPUs (AMD EPYC).", "pydefect, finite-size charge corrections, 8 runs: 2 to 3 s each on 4 vCPUs (Intel Xeon), summing to 17 s.", "Its runs, timed or not, include those on the perfect crystal, and the semilocal search for the defect's structures."]}}